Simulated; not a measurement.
{"formula": "K2Ru(OH)6", "space_group": "P-1", "property": "relaxed structure and formation energy", "method": {"name": "r²SCAN", "program": "dft", "known_error": "On oxides and halides in our tests, it missed measured formation enthalpies by 0.07 eV per atom and volumes by 1% on average. Its competing phases and elements may have used any of our builds. Put on one zero, their energies agreed within 0.13 meV per atom in nine of ten, but about one magnetic run in fifty ended in another state."}, "notes": ["A learned potential took the relaxation's first steps, and DFT finished it. No distortion of lower symmetry was looked for, except any that an order of spins or orbitals brings, so the crystal may be unstable against one.", "The hull is built from a list of measured and predicted phases of these elements, in the same method. Most of those were relaxed by a learned potential and then loosely by DFT, which in a few left the potential's cell as it was.", "In our tests the cohesive energies of 22 transition metals missed by 0.4 eV per atom on average, and a compound carries its elements' errors in proportion.", "The formation energy leaves out zero-point energy, which matters with so much hydrogen.", "A label such as O1 counts that element's sites, in the structure's order.", "The formation energy is relative to bcc K, hcp Ru, O₂ molecules and H₂ molecules.", "Our list of phases has no other structure of this formula, so none was compared.", "Its gap is called direct or indirect in the zone of the magnetic cell, which is twice as large as the crystal's primitive cell and folds its bands.", "The calculation leaves out spin–orbit coupling, which is strong on Ru, and can change or remove the moments, and with them the order and any gap.", "r²SCAN can choose the wrong magnetic order, or give one to a crystal that really has none."], "caution": "Some of these results are doubtful; see the notes after them.", "values": {"formation_energy_eV_per_atom": -1.276, "energy_above_hull_meV_per_atom": 5, "cohesive_energy_eV_per_atom": 3.88, "band_gap_eV": 0.7, "gap_is_direct": false, "least_direct_gap_eV": 0.83, "density_g_per_cm3": 3.12, "volume_Å3_per_atom": 9.98, "magnetic_order": "antiferromagnetic", "kind_of_order_is_decided_in_this_method": true, "net_moment_μB_per_formula_unit": 0.0, "dimensions_of_bonding": 3, "is_polar": false, "nearest_neighbours_Å": {"O–H": 0.98, "Ru–O": 1.99, "K–O": 2.71}, "neighbours": {"K": "9 O at 2.71 to 3.05 Å [1 more O at 3.48 Å]", "Ru": "6 O (2 at 1.99, 2 at 2.01 and 2 at 2.02 Å) [RuO₆ octahedron]", "O1, O2 and O3": "1 H at 0.98 Å, 1 Ru at 1.99 to 2.02 Å and 3 K at 2.71 to 3.05 Å", "H1, H2 and H3": "1 O at 0.98 Å, facing 1 O at 1.83 to 1.93 Å (O–H···O 163 to 168°)"}, "shortest_distances_of_other_pairs_Å": {"K–Ru": 3.61, "K–K": 3.78}, "lowest_mixture_of_other_formulas": [{"formula": "KOH·H2O", "space_group": "P2_1/c", "share_of_atoms": 0.8, "formation_energy_eV_per_atom": -1.302, "structure_is_from": "the Materials Project"}, {"formula": "RuO2", "space_group": "P4_2/mnm", "share_of_atoms": 0.2, "formation_energy_eV_per_atom": -1.193, "structure_is_from": "the Materials Project"}], "energy_above_that_mixture_meV_per_atom": 5}, "structure": {"cell": {"a": 5.567, "b": 5.578, "c": 5.636, "alpha": 70.88, "beta": 69.29, "gamma": 70.15}, "sites": [["K", "2i", 0.2956, 0.2731, 0.293], ["Ru", "1a", 0, 0, 0], ["O", "2i", 0.1812, 0.8156, 0.706], ["O", "2i", 0.188, 0.2825, 0.7992], ["O", "2i", 0.2981, 0.8001, 0.1693], ["H", "2i", 0.1874, 0.629, 0.7712], ["H", "2i", 0.229, 0.7969, 0.3551], ["H", "2i", 0.366, 0.2295, 0.8241]], "relaxed_in": "r²SCAN", "before_relaxation": {"source": "a calculated one from the Open Quantum Materials Database", "space_group": "R-3", "cell": {"a": 6.323, "c": 12.285}, "sites": [["K", "6c", 0, 0, 0.2899], ["Ru", "3a", 0, 0, 0], ["O", "18f", 0.0406, 0.4642, 0.7628], ["H", "18f", 0.0055, 0.5748, 0.8079]]}}, "notes_on_the_results": {"notes": ["The crystal's relaxation began in space group R-3 with 15 atoms in the primitive cell, and didn't keep that symmetry.", "Without a U, the gap in r²SCAN of a compound with moments on an open d shell can be several times too narrow."]}, "run_times": {"relaxation_and_ground_state": ["The learned potential PET-MAD, first guess at the structure, which DFT may not use (15 atoms): 9 s on 4 vCPUs (AMD EPYC).", "r²SCAN single point, 3 runs (15 atoms, spin-polarised): from 14 s (80 k-points, light settings) to 20 s (162 k-points, light settings) on 4 vCPUs (Intel Xeon), summing to 51 s.", "r²SCAN single point, 3 runs (spin-polarised): from 10 s (30 atoms, 81 k-points, light settings) to 36 s (15 atoms, 640 k-points) on 16 vCPUs, summing to 56 s.", "r²SCAN relaxation (15 atoms, 7×7×7 k-mesh, spin-polarised, 10 steps): 1.8 min on 16 vCPUs (Intel Xeon).", "r²SCAN single point (15 atoms, 162 k-points, light settings): 8 s on 4 vCPUs (Intel Xeon).", "r²SCAN single point, 8 runs (spin-polarised): from 8 s (30 atoms, 108 k-points, light settings) to 36 s (30 atoms, 140 k-points) on 16 vCPUs, summing to 2.8 min.", "r²SCAN relaxation, 2 runs (spin-polarised): 52 s (30 atoms, 72 k-points, 9 steps) and 85 s (15 atoms, 150 k-points, 14 steps) on 16 vCPUs (Intel Xeon).", "r²SCAN single point with band energies, 2 runs (30 atoms, 140 k-points, spin-polarised): 53 s (bands at 91 k-points) and 86 s (bands at 251 k-points) on 16 vCPUs (Intel Xeon).", "Together these used 2.8 vCPU-hours."]}}